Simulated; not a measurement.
{"formula": "Ag3BrCl2", "space_group": "Cc", "property": "Bader charges", "method": {"name": "r²SCAN+rVV10, with Bader's analysis of the density", "program": "our DFT code", "known_error": "In our tests on over 100 crystals, our DFT code's and VASP's mean charges of an element differed by 0.01 e in the median, and by about 0.3 e at most, in perchlorates, where our DFT code's match a calculation with all the electrons."}, "notes": ["A Bader charge is not an oxidation state: in a salt it's usually smaller, and in an alloy it also counts how the atoms share the space.", "Our own script averages the atoms' charges, and gives any maximum of the density on a bond between two like atoms of a non-metal or metalloid to those atoms.", "The remaining notes are on the crystal's structure and ground state.", "r²SCAN+rVV10 puts Cu's and Ag's filled d levels too high, so such a compound's gap is typically 1 to 2 eV too narrow, and can close."], "caution": "The crystal's structure or ground state is in some doubt; see the notes after the results.", "values": {"mean_charges_e": {"Ag": 0.55, "Br": -0.48, "Cl": -0.59}, "mean_basin_volumes_Å3": {"Ag": 19.3, "Br": 28.9, "Cl": 25.3}}, "structure": {"cell": {"a": 8.186, "b": 11.283, "c": 6.879, "beta": 120.07}, "sites": [["Ag", "4a", 0, 0.1162, 0], ["Ag", "4a", 0.1355, 0.249, 0.7309], ["Ag", "4a", 0.0187, 0.3769, 0.0118], ["Br", "4a", 0.3513, 0.0787, 0.0404], ["Cl", "4a", 0.1882, 0.2499, 0.3873], ["Cl", "4a", 0.3525, 0.4207, 0.0384]], "relaxed_in": "r²SCAN+rVV10", "starting_structure": "a calculated one from the Alexandria database"}, "ground_state": {"method": "r²SCAN+rVV10", "program": "our DFT code", "energy_above_hull_meV_per_atom": 29, "magnetic_order": "none"}, "notes_on_the_results": {"notes": ["The remaining notes are on the crystal's structure and ground state.", "The crystal's relaxation moved far from the starting structure.", "Another structure of this formula, one from Alexandria in space group C2/c, lies 27 meV per atom below the crystal."]}, "run_times": {"this_property": ["Our DFT code, r²SCAN+rVV10 single point with Bader charges (12 atoms, 150 k-points): 33 s on 16 vCPUs (Intel Xeon)."]}}